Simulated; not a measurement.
{"formula": "Ag(C4H4N2)(NO2)", "space_group": "C2/c", "property": "Seebeck coefficient against doping and temperature", "of": {"carriers": "holes"}, "method": {"name": "Boltzmann equation at a constant relaxation time, on HSE06's bands with spin–orbit coupling, as our own script fitted them to its levels and r²SCAN's", "program": "The DFT code and BoltzTraP2 26.3.1", "known_error": "In our only tests with gaps over 1 eV in r²SCAN, on three oxides and TiCoSb, whose gaps reach 2.2 eV, it fell short of all 14 measured coefficients, typically by a third."}, "notes": ["BoltzTraP2 interpolated the bands from 159 k-points that symmetry leaves distinct, and misses further points near the edges by about 2 meV.", "Each mass is that of one parabolic band with as many holes and the same conductivity or Seebeck coefficient.", "The values without an axis are for grains of all orientations side by side. In so low a symmetry the axes are the conductivity's principal ones, which are found anew at each doping and temperature.", "While one sign of carrier conducts, the coefficient depends on how the relaxation time changes with energy, and not on its length. The second set of values has scattering in proportion to the density of states, which in doped crystals missed measurements by more, nearly always falling short, and sometimes had the wrong sign.", "The highest power factor is sought among the dopings of 10¹⁷ to 10²¹ per cm³ that give the coefficient the carriers' own sign, and leave the Fermi level within 0.5 eV of the gap.", "Doping only moves the Fermi level in the static crystal's bands, which is crude at 10²¹ per cm³. Phonon drag and polarons are left out, and whether the crystal can be so doped or so heated isn't calculated.", "The remaining notes are on the crystal's structure and ground state.", "Another structure of this formula may hold other molecules, as an isomer does, and then isn't a form of the same compound.", "r²SCAN+rVV10 puts Cu's and Ag's filled d levels too high, so such a compound's gap is typically 0.6 to 1.1 eV too narrow, and can close."], "caution": "The crystal's structure or ground state is in some doubt; see the notes after the results.", "structure": {"cell": {"a": 12.072, "b": 7.891, "c": 6.026, "beta": 96.54}, "sites": [["Ag", "4e", 0, 0.035, 0.25], ["C", "8f", 0.1676, 0.335, 0.3814], ["C", "8f", 0.242, 0.0815, 0.5049], ["O", "8f", 0.0736, 0.2503, 0.8648], ["N", "4e", 0, 0.6651, 0.25], ["N", "8f", 0.1598, 0.1663, 0.3865], ["H", "8f", 0.101, 0.4051, 0.2865], ["H", "8f", 0.2359, 0.0554, 0.0088]], "relaxed_in": "r²SCAN+rVV10", "starting_structure": "a measured one from the Crystallography Open Database"}, "values": {"net_doping_per_cm3": [1e+18, 1e+19, 1e+20, 1e+21], "seebeck_coefficient_microvolt_per_K": {"300 K": [641, 443, 249, 79], "600 K": [722, 524, 326, 139], "900 K": [768, 570, 372, 178]}, "seebeck_coefficient_with_scattering_by_density_of_states_microvolt_per_K": {"300 K": [580, 382, 191, 38], "600 K": [668, 469, 272, 86], "900 K": [718, 520, 322, 129]}, "seebeck_coefficient_by_axis_microvolt_per_K": {"best conducting": {"300 K": [646, 448, 253, 81], "600 K": [717, 519, 321, 128], "900 K": [755, 556, 358, 161]}, "second": {"300 K": [627, 429, 234, 68], "600 K": [739, 540, 345, 176], "900 K": [798, 600, 403, 214]}, "third": {"300 K": [620, 422, 226, 62], "600 K": [749, 552, 357, 201], "900 K": [841, 643, 446, 264]}}, "conductivity_over_relaxation_time_1e18_per_ohm_m_s": {"300 K": [0.012, 0.12, 1.2, 8.8], "600 K": [0.0081, 0.081, 0.79, 6.4], "900 K": [0.0055, 0.055, 0.54, 4.6]}, "conductivity_over_relaxation_time_by_axis_1e18_per_ohm_m_s": {"best conducting": {"300 K": [0.03, 0.29, 2.9, 22], "600 K": [0.02, 0.2, 1.9, 15], "900 K": [0.013, 0.13, 1.3, 10]}, "second": {"300 K": [0.0049, 0.049, 0.47, 2.8], "600 K": [0.0032, 0.032, 0.31, 2.6], "900 K": [0.0024, 0.024, 0.24, 2.2]}, "third": {"300 K": [0.0024, 0.024, 0.22, 1.2], "600 K": [0.0015, 0.015, 0.15, 1.2], "900 K": [0.0013, 0.013, 0.13, 1.2]}}, "fermi_level_below_the_valence_band_top_eV": {"300 K": [-0.13, -0.07, -0.01, 0.09], "600 K": [-0.33, -0.21, -0.09, 0.05], "900 K": [-0.55, -0.37, -0.19, 0.0]}, "conductivity_mass_in_electron_masses": {"300 K": [2.3, 2.3, 2.4, 3.2], "600 K": [3.5, 3.5, 3.5, 4.4], "900 K": [5.1, 5.1, 5.2, 6.1]}, "seebeck_mass_in_electron_masses": {"300 K": [3.1, 3.1, 3.1, 2.7], "600 K": [2.9, 2.9, 2.9, 2.7], "900 K": [2.8, 2.8, 2.8, 2.6]}, "highest_power_factor_over_relaxation_time_1e10_W_per_m_K2_s": {"300 K": 8.9, "600 K": 13, "900 K": 15}, "doping_at_that_power_factor_per_cm3": {"300 K": 3e+20, "600 K": 6e+20, "900 K": 9e+20}, "seebeck_coefficient_at_that_power_factor_microvolt_per_K": {"300 K": 167, "600 K": 183, "900 K": 191}, "gap_of_these_bands_eV": 2.88}, "ground_state": {"method": "r²SCAN+rVV10", "program": "dft", "energy_above_hull_meV_per_atom": 469, "magnetic_order": "none"}, "notes_on_the_results": {"notes": ["The bands are r²SCAN's, corrected by a fit to HSE06's own levels at 38 k-points. Near the edges the fit misses a point that is left out of it by about 5 meV, on average.", "The bands have a gap of 2.88 eV, against a gap of 1.69 eV in r²SCAN with spin–orbit coupling.", "Within 0.3 eV of their top, the valence bands have maxima at the zone-boundary point k = (1, 0, 0) (one valley), at the zone-boundary point k = (0.5, 0.5, 0) (2 valleys, 0.16 eV lower) and at a point near k = (0.83, 0, 0.15) (2 valleys, 0.19 eV lower). Here k is in the reciprocal axes of the conventional cell. Valleys with a barrier of under 15 meV between them count as one.", "The remaining notes are on the crystal's structure and ground state.", "Its volume ends 7% smaller than in the measured structure from which it began.", "Another structure of this formula, a measured one (COD 7201960) in space group Pca2_1, lies 219 meV per atom below the crystal."]}, "run_times": {"this_property": ["r²SCAN single point (28 atoms, 32 k-points): 11 s on 4 vCPUs (AMD EPYC).", "r²SCAN single point (28 atoms, 126 k-points): 10 s on 16 vCPUs (AMD EPYC).", "r²SCAN single point with band energies (28 atoms, 32 k-points, bands at 79 k-points): 12 s on 16 vCPUs (AMD EPYC).", "r²SCAN single point with band energies (28 atoms, 32 k-points, bands at 5 k-points): 11 s on 4 vCPUs (AMD EPYC).", "r²SCAN+SOC single point with band energies, 5 runs (28 atoms, 32 k-points): from 12 s (bands at 8 k-points) to 34 s (bands at 64 k-points) on 16 vCPUs (AMD EPYC), summing to 1.8 min.", "Gaussian-process model of a hybrid's correction to the bands, 3 runs: 1 s each on 4 vCPUs (Intel Xeon), summing to 3 s.", "HSE06+SOC single point with band energies, 2 runs (28 atoms, 18 k-points, light settings): 2.1 min (bands at 12 k-points) and 2.4 min (bands at 18 k-points) on 16 vCPUs (AMD EPYC).", "BoltzTraP2, band interpolation and Boltzmann transport (28 atoms, 7 bands, 159 irreducible k-points): 3 s on 4 vCPUs (Intel Xeon).", "BoltzTraP2, band interpolation and search for valleys (28 atoms, 7 bands, 159 irreducible k-points): 2 s on 4 vCPUs (Intel Xeon).", "Together these used 1.8 vCPU-hours."]}}